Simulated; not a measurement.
{"formula": "Ag3Au", "space_group": "Pm-3m", "property": "Mössbauer parameters", "of": {"nucleus": "197Au"}, "method": {"name": "r²SCAN", "program": "dft", "known_error": "In our tests on ten salts, and no alloy, its splittings missed the measured ones by 0.4 mm/s on average, and by as much where they were small."}, "notes": ["The parameters are for atoms at rest. They are calculated with harder PAW data than usual. Velocities are for the γ ray of 77.3 keV.", "The values leave out spin–orbit coupling."], "structure": {"cell": {"a": 4.107}, "sites": [["Ag", "3c", 0, 0.5, 0.5], ["Au", "1a", 0, 0, 0]], "relaxed_in": "r²SCAN", "starting_structure": "a calculated one from the Materials Project"}, "values": {"sites": {"Au": {"isomer_shift_mm_per_s": null, "quadrupole_splitting_mm_per_s": 0}}}, "ground_state": {"method": "r²SCAN", "program": "dft", "energy_above_hull_meV_per_atom": 0, "magnetic_order": "none"}, "notes_on_the_results": {"notes": ["At Au the isomer shift comes out as +1.42 mm/s.", "By Löwdin's projections, Au's d orbitals hold 9.81 electrons. These counts move charge from anions to cations, so they compare only between sites with like neighbours, and to about 0.03 electron.", "The isomer shift is against a source in Pt, from the density at the nucleus by a straight line that is fitted to the measured shifts of 12 sites. It misses those by nearly a fifth of their range, so the shift isn't given as a value."]}, "run_times": {"this_property": ["r²SCAN single point with electric field gradients, 2 runs (4 atoms, 800 eV cutoff): 26 s (5,488 k-points) and 52 s (13,718 k-points) on 4 vCPUs (AMD EPYC).", "r²SCAN single point (4 atoms, 3,456 k-points): 13 s on 4 vCPUs (AMD EPYC).", "Together these used 6.1 vCPU-minutes."]}}